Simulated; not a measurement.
{"formula": "Ba2CeUO6", "space_group": "I4/m", "property": "effective masses", "method": {"name": "r²SCAN+U without spin–orbit coupling or phonons, as the bare bands' conductivity masses, averaged over each edge's carriers at 300 K", "program": "The DFT code and BoltzTraP2 26.3.1"}, "notes": ["A carrier's mass is the harmonic mean over directions.", "The distance to the next band is the least at one k-point, among the states within 0.1 eV of the edge.", "A density-of-states mass is that of one band with both spins which would hold as many carriers.", "The moments are held in their order, which a real crystal may have lost at 300 K. Another order, even of nearly the same energy, can halve or double a heavy mass.", "Values are capped at 50 mₑ. A heavier mass is only rough, and the interpolation's noise can make it far too light.", "These masses can depend strongly on the U, and with the same U two codes differed by a quarter in one of our tests. Real carriers in such a crystal may hop as small polarons, which are left out.", "In reality an actinide's 5f bands are much changed by spin–orbit coupling and by correlation, which are left out, so the figures for any edge that is made of them are only a rough guide.", "Coordinates of k are in the reciprocal axes of the conventional cell.", "The remaining notes are on the crystal's structure and ground state.", "The ground state's moments on uranium are the spins alone, without the orbital moments that spin–orbit coupling brings. The real moments on uranium, and their order, may be quite different, or they may vanish.", "In our tests on UO₂, CeO₂ and CeF₃, the gap in r²SCAN+U was about 1 to 3 eV too narrow (against the measured gaps in Chen and Kaltsoyannis, J. Phys. Chem. C 126, 11426, 2022; Lukens et al., Chemical Science, 2023; and Itoh et al., Journal of Luminescence, 2009).", "With spin–orbit coupling a gap in r²SCAN+U is usually too narrow, so it needn't be nearer the real one than the gap without.", "r²SCAN+U can choose the wrong magnetic order, or give one to a crystal that really has none."], "caution": "Some of these results are doubtful; see the notes after them.", "values": {"electron_mass_mₑ": 2.4, "electron_masses_by_direction_mₑ": {"in the ab plane": 2.2, "along c": 3.0}, "electron_density_of_states_mass_mₑ": 3.6, "effective_density_of_conduction_states_at_300_K_per_cm3": 1.7e+20, "conduction_bottom_at": "zone-boundary point k = (0.5, 0, 0.5)", "distance_to_the_next_conduction_band_of_its_spin_eV": 0.11, "distance_to_the_conduction_bottom_of_the_other_spin_eV": 0.11, "hole_mass_mₑ": "over 50", "hole_masses_by_direction_mₑ": {"in the ab plane": "over 50", "along c": "over 50"}, "hole_density_of_states_mass_mₑ": 32, "effective_density_of_valence_states_at_300_K_per_cm3": 4.6e+21, "valence_top_at": "Γ", "distance_to_the_next_valence_band_of_its_spin_eV": 2.91, "distance_to_the_valence_top_of_the_other_spin_eV": 1.65}, "structure": {"cell": {"a": 6.216, "c": 9.013}, "sites": [["Ba", "4d", 0, 0.5, 0.25], ["Ce", "2a", 0, 0, 0], ["U", "2b", 0, 0, 0.5], ["O", "4e", 0, 0, 0.2607], ["O", "8h", 0.1987, 0.3268, 0]], "relaxed_in": "r²SCAN+U (U = 1 eV on Ce and 1 eV on uranium)", "starting_structure": "a calculated one from the Alexandria database"}, "ground_state": {"method": "r²SCAN+U", "program": "dft", "energy_above_hull_meV_per_atom": 7, "magnetic_order": "ferrimagnetic"}, "notes_on_the_results": {"notes": ["Holes, whose edge lies at Γ: 2000 mₑ in the ab plane and 980 along c, with a harmonic mean of 1500. Their density-of-states mass, that of one band with both spins which would hold as many carriers as all their valleys do, is 32.1 mₑ. At the edge's own wavevector, the next band of its spin lies 2.91 eV lower. Among the states within 0.1 eV of the edge, that vertical distance is no smaller. The other spin's edge lies about 1.65 eV lower.", "HSE06 puts the valence top at zone-boundary point k = (0.5, 0.5, 0.5), so the holes' masses may differ from these.", "The gap of these bands, 1.07 eV, is well under HSE06's, 2.69, so their edges may be other states than the real ones, or have other shapes.", "The conduction band may be cerium's 4f, which r²SCAN misplaces.", "The remaining notes are on the crystal's structure and ground state.", "The crystal lies 7 meV per atom above another structure of this formula, one built by analogy with a form of Ba₂GdMoO₆, in space group P-1."], "on_the_method": {"known_error": "We have no test on magnets or on bands as narrow as its holes', whose masses depend strongly on the functional and the U, and whose real carriers often hop as small polarons."}}, "run_times": {"this_property": ["r²SCAN+U single point with band energies, 5 runs (10 atoms, 6×6×6 k-mesh, spin-polarised): from 10 s (bands at 48 k-points) to 67 s (bands at 320 k-points) on 16 vCPUs, summing to 3.5 min.", "r²SCAN+U single point with band energies (10 atoms, 6×6×6 k-mesh, bands at 1 k-point, spin-polarised): 77 s on 4 vCPUs (Intel Xeon).", "BoltzTraP2, band interpolation and Boltzmann transport (10 atoms, 10 bands, 482 irreducible k-points): 11 s on 4 vCPUs (Intel Xeon).", "Together these used 62 vCPU-minutes."]}}